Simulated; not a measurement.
{"formula": "InMoO4F", "space_group": "C2/m", "property": "band gap", "method": {"name": "HSE06, without phonons or spin–orbit coupling, but for the values that name the coupling", "program": "dft"}, "notes": ["HSE06's band edges were sought on its k-mesh, at points where the ground state's bands lie at or near their edges, and where its own levels pointed to a narrower gap. So a place that symmetry doesn't fix is usually taken from those bands, and is only rough.", "Coordinates of k are in the reciprocal axes of the conventional cell."], "structure": {"cell": {"a": 9.12, "b": 7.111, "c": 8.346, "beta": 118.08}, "sites": [["In", "4i", 0.1782, 0, 0.1925], ["Mo", "4i", 0.3617, 0, 0.7035], ["O", "4i", 0.2234, 0, 0.468], ["O", "4i", 0.4331, 0, 0.2636], ["O", "8j", 0.1721, 0.2986, 0.1957], ["F", "4i", 0.0833, 0, 0.9089]], "relaxed_in": "r²SCAN", "starting_structure": "a calculated one from the Alexandria database"}, "values": {"band_gap_eV": 5.47, "gap_type": "indirect", "valence_top_at": "Γ", "conduction_bottom_at": "near k = (0.7, 0, −0.04)", "least_direct_gap_eV": 5.57, "least_direct_gap_at": "near k = (0.72, 0, −0.26)", "band_gap_with_spin_orbit_eV": 5.47}, "ground_state": {"method": "r²SCAN", "program": "dft", "energy_above_hull_meV_per_atom": 11, "band_gap_eV": 4.39, "magnetic_order": "none"}, "notes_on_the_results": {"notes": ["Spin–orbit coupling doesn't change the gap in r²SCAN on this structure, and so is taken not to change HSE06's."], "on_the_method": {"known_error": "In our tests on 35 oxides of early transition metals to which it gave over 4 eV, HSE06's gap was always wider than the measured one, mostly an edge of absorption, by 1.0 eV on average."}}, "run_times": {"this_property": ["HSE06 single point with band energies (14 atoms, 30 k-points, bands at 7 k-points): 23 s on 16 vCPUs (AMD EPYC).", "r²SCAN+SOC single point with band energies (14 atoms, 45 k-points, with a search for the band edges over many further k-points): 14 s on 16 vCPUs (AMD EPYC).", "Together these used 9.9 vCPU-minutes.", "Of these, the runs added for a study of the band edges with spin–orbit coupling (methods run: r²SCAN+SOC) used 3.7 vCPU-minutes.", "A calculation may also rest on runs that weren't added for it."]}}